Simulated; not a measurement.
{"formula": "CrSn2F11", "space_group": "Iba2", "property": "orbital make-up of the electronic states", "method": {"name": "r²SCAN+U (U = 1 eV on Cr), with Löwdin's projections of the states", "program": "our DFT code", "known_error": "In our tests on eleven compounds of Cr to Ni, VASP's U, which acts on other orbitals than our DFT code's, gave the d states 1 to 9 points more of the valence edge, in one made the lowest empty state another band's, and moved the d states' centre up by up to 0.4 eV and the anion's p down by up to 0.6 in the five where those were compared, while another choice of orbitals often changes a share by 10 to 60% of itself."}, "notes": ["Our DFT code projects the states on free atoms' orbitals, made orthogonal by Löwdin's method, and our own script averages over energy, so counts and shares are approximate.", "A shell's centre is the mean energy of the middle 80% of its filled states, over all its element's atoms, and its marks are the means around their 10% and 90% points. Its count includes its share of the bonds, so a formally empty shell has one too.", "What a shell has below the lowest energy that is counted, as in the 2s bands of N, O and F, is left out, so its count can be short.", "Energies are from the valence-band top, and states are counted down to −12 eV, or −17 for Sn 5s. A shell may have gaps between its marks, so its centre is a mean and needn't be a level. Weight in a distant band can pull a mark far out, and the centre too.", "The U lowers the filled states of the shell that it acts on and raises the empty ones, so these figures depend on its size.", "The shares of the highest filled and the lowest empty state are means over any states that are degenerate with them. Those within 0.3 eV can differ, since a flatter band nearby can outweigh that state.", "The rest of the states lies in shells that aren't named, such as most elements' outer s, or in no orbital, as between the atoms. Most metals' empty p shells aren't projected on, so their neighbours' counts and shares take in part of that weight.", "These states are calculated without spin–orbit coupling, which would split Sn 5p.", "The remaining notes are on the crystal's structure and ground state.", "In our tests on five chlorides and bromides, the gap in r²SCAN with a U was up to 1.5 eV too narrow. We have tested no fluoride, whose gap may be several eV too narrow.", "r²SCAN+U can choose the wrong magnetic order, or give one to a crystal that really has none."], "caution": "The crystal's structure or ground state is in some doubt; see the notes after the results.", "structure": {"cell": {"a": 7.699, "b": 8.966, "c": 9.552}, "sites": [["Cr", "4a", 0, 0, 0], ["Sn", "8c", 0.1265, 0.3143, 0.2291], ["F", "4b", 0, 0.5, 0.1473], ["F", "8c", 0.0936, 0.1174, 0.3483], ["F", "8c", 0.0971, 0.2028, 0.052], ["F", "8c", 0.1361, 0.2883, 0.7578], ["F", "8c", 0.161, 0.4191, 0.3985], ["F", "8c", 0.1822, 0.0633, 0.6221]], "relaxed_in": "r²SCAN+U (U = 1 eV on Cr)", "starting_structure": "a calculated one from the Alexandria database"}, "values": {"filled_shells": {"Cr 3d": {"electrons_per_atom": 3.8, "centre_eV": -2.11, "lower_mark_eV": -5.1, "upper_mark_eV": -0.1}, "Sn 5s": {"electrons_per_atom": 0.5, "centre_eV": -7.37, "lower_mark_eV": -8.1, "upper_mark_eV": -4.9}, "Sn 5p": {"electrons_per_atom": 0.7, "centre_eV": -4.92, "lower_mark_eV": -6.3, "upper_mark_eV": -2.7}, "F 2p": {"electrons_per_atom": 5.6, "centre_eV": -3.1, "lower_mark_eV": -5.6, "upper_mark_eV": -1.5}}, "shares_within_0.3_eV_of_the_valence_band_top_percent": {"Cr 3d": 61, "F 2p": 36, "the rest": 3}, "shares_within_0.3_eV_of_the_conduction_band_bottom_percent": {"Cr 3d": 74, "F 2p": 14, "Sn 5s": 4, "Sn 5p": 1, "the rest": 7}, "shares_of_the_highest_filled_state_percent": {"Cr 3d": 57, "F 2p": 40, "the rest": 3}, "shares_of_the_lowest_empty_state_percent": {"Cr 3d": 74, "F 2p": 12, "Sn 5s": 5, "Sn 5p": 1, "the rest": 8}, "other_spins_edge_below_the_valence_band_top_eV": 1.21, "other_spins_edge_above_the_conduction_band_bottom_eV": 0.96, "top_and_bottom_have_opposite_spins": false}, "ground_state": {"method": "r²SCAN+U", "program": "our DFT code", "energy_above_hull_meV_per_atom": 89, "magnetic_order": "ferromagnetic", "kind_of_order_is_decided_in_this_method": false}, "notes_on_the_results": {"notes": ["The remaining notes are on the crystal's structure and ground state.", "The crystal's relaxation moved far from the starting structure.", "The crystal's relaxation began in space group Ibam with 28 atoms in the primitive cell, and didn't keep that symmetry.", "The magnetic order is undecided, since the lowest states are too close to rank with confidence.", "The gap depends on the order: in r²SCAN+U and on the same k-points, another state, with opposed spins and no net moment, has a gap that is 0.13 eV wider."]}, "run_times": {"this_property": ["Our DFT code, r²SCAN+U single point with density of states (28 atoms, 5×5×5 k-mesh, 10×10×10 k-mesh for the density of states, spin-polarised): 3.8 min on 16 vCPUs (AMD EPYC)."]}}